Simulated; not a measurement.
{"formula": "Cs3RbMn2Cl8", "space_group": "P-3m1", "property": "band gap", "method": {"name": "HSE06, without phonons or spin–orbit coupling", "program": "dft"}, "notes": ["Excitations within a partly filled d shell can absorb light far below this gap.", "The remaining notes are on the crystal's structure and ground state.", "r²SCAN+U+rVV10 can choose the wrong magnetic order, or give one to a crystal that really has none."], "caution": "The crystal's structure or ground state is in some doubt; see the notes after the results.", "structure": {"cell": {"a": 7.574, "c": 9.84}, "sites": [["Cs", "1a", 0, 0, 0], ["Cs", "2d", "1/3", "2/3", 0.3829], ["Rb", "1b", 0, 0, 0.5], ["Mn", "2d", "1/3", "2/3", 0.8165], ["Cl", "2d", "1/3", "2/3", 0.0508], ["Cl", "6i", 0.1723, 0.8277, 0.7076]], "relaxed_in": "r²SCAN+U+rVV10 (U = 1.7 eV on Mn)", "starting_structure": "a calculated one from the Alexandria database"}, "values": {"band_gap_eV": 5.31, "gap_type": "direct", "valence_top_at": "Γ", "conduction_bottom_at": "Γ", "least_direct_gap_eV": 5.31, "sizes_of_the_largest_moments_within_atomic_spheres_μB": {"Mn": 4.29}}, "ground_state": {"method": "r²SCAN+U+rVV10", "program": "dft", "energy_above_hull_meV_per_atom": 82, "band_gap_eV": 4.56, "magnetic_order": "antiferromagnetic", "kind_of_order_is_decided_in_this_method": false}, "notes_on_the_results": {"notes": ["The valence bands are as high at A, to within 0.01 eV.", "The remaining notes are on the crystal's structure and ground state.", "The magnetic order is undecided, since the lowest states are too close to rank with confidence.", "The gap depends on the order: in r²SCAN+U+rVV10 and on the same k-points, another state, with a net moment of 10.0 μB per formula unit, has a gap that is 0.06 eV narrower."], "on_the_method": {"known_error": "We have no test on such salts of divalent manganese, and in our tests on ten ionic halides without moments, to which it gave 4 to 6 eV, HSE06 was 1.1 to 2.6 eV narrower than the measured band gap."}}, "run_times": {"this_property": ["HSE06 single point with band energies (14 atoms, 18 k-points, bands at 2 k-points, spin-polarised): 39 s on 16 vCPUs (AMD EPYC)."]}}